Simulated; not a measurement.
{"formula": "Fe8Al2Si", "space_group": "C2/m", "property": "vacancy", "of": {"defect": "Fe vacancy", "site": ["Fe", "4i", 0.3632, 0, 0.8289], "charge": 0}, "method": {"name": "r²SCAN supercell, relaxed in a fixed cell", "program": "dft", "known_error": "In 25 pure metals the vacancy's energy was 0.3 eV from the measured one on average and up to 1.1 eV off; no alloy or metallic compound was checked, and of magnetic compounds only two oxides, whose O vacancies were 0.3 and 0.9 eV too high."}, "notes": ["It is in a ferromagnetic supercell of 88 atoms that repeats every 10.2 Å.", "In the compound the chemical potential of Fe is at most its element's, and wherever it is lower, the vacancy costs less by as much.", "An element's sites are numbered in the order in which the structure lists them.", "The remaining notes are on the crystal's structure and ground state.", "r²SCAN puts the magnetic metals Cr, Fe and Co too low in energy beside many of their compounds, so one that has been made can seem unstable, most of all where that element is among its competing phases.", "r²SCAN can give a metal moments that are too large, or that the real one lacks, and can choose the wrong order."], "structure": {"cell": {"a": 11.955, "b": 4.052, "c": 6.144, "beta": 117.67}, "sites": [["Fe", "4i", 0.0858, 0, 0.4488], ["Fe", "4i", 0.1803, 0, 0.8983], ["Fe", "4i", 0.3632, 0, 0.8289], ["Fe", "4i", 0.4638, 0, 0.2704], ["Al", "4i", 0.2807, 0, 0.3632], ["Si", "2a", 0, 0, 0]], "relaxed_in": "r²SCAN", "starting_structure": "a calculated one from the Alexandria database"}, "values": {"formation_energy_with_its_atom_put_in_its_element_eV": 1.03, "the_same_with_no_atom_moved_eV": 1.22, "element_as": "ferromagnetic bcc Fe (space group Im-3m)", "change_of_net_moment_muB": -2.2}, "ground_state": {"method": "r²SCAN", "program": "dft", "energy_above_hull_meV_per_atom": 41, "magnetic_order": "ferromagnetic"}, "notes_on_the_results": {"notes": ["Of the sites that DFT relaxed, the cheapest is Fe3.", "Relaxing moves the nearest atoms: 5 Fe by between 0.17 Å inwards and 0.02 Å outwards; 2 Si by 0.07 Å inwards; 3 Al by 0.09 Å inwards on average.", "A learned potential (PET-OMat) gave DFT its first guesses. It also pushed the atoms around this vacancy to look for other minima, and the lowest that it reached in that way led DFT to a higher form. Also relaxed: Fe1, 0.13 eV higher (its largest move is Al's 0.15 Å); Fe4, 0.21 eV higher (its largest move is Fe's 0.71 Å and its shortest new contact is Fe–Fe at 2.50 Å); Fe3 from a pushed guess, 0.21 eV higher (its largest move is Fe's 1.70 Å and its shortest new contact is Fe–Fe at 2.44 Å); Fe2, 0.87 eV higher. Part of that comparison is only on the relaxation's coarser k-points."]}, "run_times": {"this_property": ["The learned potential PET-OMat, relaxations of a supercell with a vacancy (87 atoms, 4 defect positions): 26 s on 16 vCPUs (AMD EPYC).", "r²SCAN relaxation in a fixed cell, 8 runs (16 k-points, spin-polarised): from 2.2 min (87 atoms, 4 steps) to 5.9 min (87 atoms, 10 steps) on 16 vCPUs (AMD EPYC), summing to 25 min.", "r²SCAN single point, 7 runs (spin-polarised): from 89 s (11 atoms, 1,152 k-points) to 11 min (87 atoms, 144 k-points) on 16 vCPUs (AMD EPYC), summing to 29 min.", "r²SCAN single point (11 atoms, 128 k-points, spin-polarised): 19 s on 4 vCPUs (AMD EPYC).", "Together these used 15 vCPU-hours.", "Its runs, timed or not, include those on the perfect crystal, but not any shared ones behind its element's energy."]}}